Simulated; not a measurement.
{"formula": "PdTeI", "space_group": "P4_2/mmc", "property": "electron–phonon coupling and superconductivity", "method": {"name": "Harmonic phonons and their coupling to the electrons by linear response in r²SCAN, without spin–orbit coupling, and then the isotropic Eliashberg equations, with an assumed μ* of 0.13, the conventional value (arXiv:cond-mat/9604124), which we take at the phonons' root mean square energy", "program": "dft", "known_error": "In our tests on 39 superconductors it gave 0.3 to 5.5 times the measured transition temperature, and typically 1.3 times, on 20 its λ was typically 1.5 times the value inferred from experiment, and a few metals that hardly superconduct, or don't, got transitions of up to 12 K."}, "notes": ["The mesh of phonons stands for a supercell 11 Å wide. The electrons' smearing of 0.4 eV, with which the phonons were calculated, can hide a weak charge-density wave. For the sums over the Fermi surface, the phonons and their coupling were interpolated onto a much denser mesh.", "Our own script gets the gap at 0 K, which is Δ and not 2Δ, from the isotropic transition by Mitrović's fit, the coherence length from that gap, and the penetration depth from λ and the plasma energy, as means over directions for a crystal without defects."], "caution": "Some of these results are doubtful; see the notes after them.", "values": {"electron_phonon_coupling_lambda": 0.59, "lambda_by_the_element_that_moves": {"Pd": 0.11, "Te": 0.28, "I": 0.2}, "three_lowest_branches_share_of_lambda_percent": 20, "most_strongly_coupled_share_of_the_zone_that_gives_half_of_lambda_percent": 21, "superconducting_temperature_K": 1.1, "superconducting_temperature_at_other_mu_star_K": {"0.10": 1.6, "0.16": 0.67}, "superconducting_temperature_anisotropic_K": 1.4, "superconducting_temperature_by_mcmillans_formula_K": 1.2, "superconducting_temperature_by_allen_and_dynes_formula_K": 1.2, "superconducting_gap_meV": 0.16, "gap_spread_percent": 110, "london_penetration_depth_nm": 63, "coherence_length_nm": 680, "sommerfeld_coefficient_with_phonon_enhancement_mJ_per_K2_per_mol_of_formula_units": 2.8, "states_of_both_spins_at_fermi_level_per_eV_per_atom": 0.25, "plasma_energy_eV": 3.9, "root_mean_square_fermi_speed_1e6_m_per_s": 0.85, "coupling_weighted_logarithmic_mean_phonon_energy_meV": 6.7, "coupling_weighted_root_mean_square_phonon_energy_meV": 8.7, "lambda_times_mean_square_phonon_energy_meV2": 45, "phonon_energy_below_which_half_of_lambda_lies_meV": 6.3, "highest_phonon_energy_meV": 26}, "structure": {"cell": {"a": 7.873, "c": 5.675}, "sites": [["Pd", "4j", 0.2504, 0, 0], ["Te", "4l", 0.2171, 0, 0.5], ["I", "4k", 0.2418, 0.5, 0.5]], "relaxed_in": "r²SCAN+rVV10", "starting_structure": "a calculated one from the Materials Project"}, "ground_state": {"method": "r²SCAN+rVV10", "program": "dft", "energy_above_hull_meV_per_atom": 0, "magnetic_order": "none"}, "notes_on_the_results": {"notes": ["The values aren't for the structure given, but for the one to which it relaxes again in r²SCAN without dispersion forces, where its volume is 3.5% larger.", "The density of states is averaged over much less than 0.1 eV, and a mean over that range differs from it.", "The anisotropic transition temperature is from equations that let the gap vary over the Fermi surface, and follow the density of states away from the Fermi level. At a quarter of that temperature, the middle 90% of the states at the Fermi level have gaps of 0.04 to 0.26 meV, a spread of 114% of their mean.", "With an eighth of the points on the mesh for the Fermi surface, λ comes out 2% higher, and the transition within 0.1 K. The full mesh's density of states is within 3% of the converged one. The phonons' own mesh wasn't refined. At q = (0, 0, 0.5), q = (0.5, 0, 0) and q = (0.5, 0.5, 0.5) in the reciprocal axes of the cell that is given, where a distortion would double the primitive cell, the phonons are merely interpolated, so an instability there could be missed."]}, "run_times": {"this_property": ["r²SCAN single point, 2 runs (12 atoms): 15 s (24 k-points) and 48 s (250 k-points) on 4 vCPUs (Intel Xeon).", "r²SCAN relaxation, 2 runs (12 atoms): 20 s (175 k-points, 6 steps) and 22 s (250 k-points, 5 steps) on 16 vCPUs (Intel Xeon).", "r²SCAN DFPT electron–phonon coupling with its ground state, Boltzmann resistivity and Eliashberg equations (12 atoms, 108 k-points, 4-point q-mesh, 2,048-point fine k- and q-mesh): 73 min on 60 vCPUs (Intel Xeon).", "Together these used 73 vCPU-hours."]}}